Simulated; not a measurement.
{"film": "amorphous In–Ga–Zn oxide (In:Ga:Zn = 1:1:2)", "defect": "an oxygen vacancy", "method": "Plane-wave PAW DFT in VASP 6.6.1, with the potentials In_d, Ga_d_GW, Zn, O and H, at 450 eV, in a periodic amorphous cell of about 72 metal atoms, made self-consistent at the one k-point (¼, ¼, ¼). Each run begins with a rough one in PBEsol, which in a charged cell gives a BRMIX warning, as it starts from neutral atoms. Every run is a single point at a structure that r²SCAN relaxed in our DFT code, in a cell that a learned potential had quenched. A defect's structure is a minimum from a search about one site. It needn't be the lowest there, nor its charge the stable one. The cell has one defect for about 100 O, and a uniform background cancels any charge. Its O are matched to the perfect film's by the least movement, which also names any vacant site, and a distance from the defect is from the nearest of that site and its H. The O K edge is the absorption of X-rays by one O's 1s electron, in the dipole approximation, as the mean of three polarisations. The cell is made self-consistent, without spin, with a whole 1s electron or half of one taken from that O and from the cell, in the meta-GGA r²SCAN or LAK. With that density held, the empty levels are found at four special k-points. A line's energy is its level, plus the cost in total energy of the whole hole in the same functional, plus one constant for each method, which puts crystalline ZnO's highest peak at 537.6 eV, the median of seven published spectra, which span 1.1 eV. Lines are Gaussians, 1 eV wide at half height, and there are no vibrations or excitations of a second electron. Everything is for 528 to 548 eV. The edge is where the cross-section first reaches 0.25 Mb, the mean energy is weighted by it, and a peak is a maximum that stands out by 3% of the highest. An initial-state shift is the depth of r²SCAN's 1s level with no hole, less the mean in the perfect cell. For that, the levels of the half of the atoms that lie furthest from the defect are aligned with the perfect cell's. The O is the hydroxyl's, or at a vacancy the one within 4 Å whose level the vacancy changes most, up or down. It's compared with the O at the same site of the perfect film. A film's spectrum would be the mean over all its O. In, Ga and Zn count as bonded to O within 2.65, 2.35 and 2.5 Å, and to H within 2.45, 2.2 and 2.25, and H to O within 1.3.", "film's_making": "The film is modelled by 8 cubic, periodic and stoichiometric cells of 162 atoms, with no surface and no hydrogen of their own. A learned potential cooled each from a melt, at 30 K/ps from 1,900 to 700 K, at no pressure. Most compositions were cooled more slowly, but those like this one then tend to crystallise. r²SCAN relaxed the cells to zero pressure, though a cube keeps a shear stress of about 1 GPa, and aged them: it put a vacancy (neutral, and +2) or a proton at each O, or a hydride beside each metal atom, relaxed, undid that and relaxed again, and kept any form that was over 0.04 eV lower with no O–O or metal–metal bond. A wider search can still find lower ones. A sputtered or ALD film isn't made so, and its structure may differ.", "known_errors": "At three sites in r²SCAN with a whole hole, a 3×3×3 mesh in place of the four k-points changed the cross-section by 1% on average, and moved the edge and peaks by at most 0.1 eV, though a faint peak can come or go. No larger cell was tried, and no second code has repeated a spectrum.", "lab_check": "Six measured peaks of crystalline β-Ga₂O₃, In₂O₃ and Mg(OH)₂ were compared with our nearest ones. On the scale that we had fixed beforehand, from the highest peaks of ZnO and MgO, r²SCAN's with a whole hole were 1.0 eV off on average, or 30% of the peaks' spacing, which misses our bar of 15%. That matched different peaks of MgO, so after seeing the spectra we set the scale here on ZnO alone. On it the miss is 0.5 eV (15%) with a whole hole in either functional, which is no fresh test. Half a hole does as well on the oxides, but gives no separate first peak in the hydroxide. The heights weren't checked, and we found no measured spectrum of a film like these or of a defect.", "series": "O K edges: oxygen vacancies in amorphous In–Ga–Zn oxide (In:Ga:Zn = 1:1:2)", "cell": {"name": "cell 3, site 87", "atoms_with_no_defect": "In18 Ga18 Zn36 O90", "side_Å": 12.61, "film's_density_g/cm³": 5.67}, "charge": "0", "metals_about_the_vacant_site_in_the_perfect_film": "Ga2Zn", "atoms_within_4_Å_of_the_defect_or_described_below,_by_their_numbers_in_this_cell,_xyz_in_Å": "the vacant site: 0.00 0.00 0.00; Ga 32: 0.82 1.11 -0.76; Ga 34: -0.22 -1.36 -0.79; Zn 47: -1.66 0.08 1.75; O 86: -1.86 -1.47 0.62; O 129: 0.51 2.82 -0.06; O 109: 2.63 1.28 -0.13; O 94: 0.44 -3.01 -0.23; O 82: -1.57 -1.79 -2.02; O 151: 0.94 1.48 -2.60; Zn 49: -0.56 2.67 1.58; O 156: -2.34 1.83 1.16; O 112: 1.44 -1.61 -2.41; O 101: -0.22 1.34 3.01; Zn 64: 3.24 0.23 1.44; O 139: 3.15 -1.59 0.63; Zn 36: 3.02 -1.71 -1.25; Ga 28: 1.30 -0.10 -3.46; Zn 67: -3.13 2.05 -0.64; In 3: 1.86 -3.06 1.31; In 12: -3.39 -1.57 -0.96; O 141: -1.87 2.88 -1.79", "O": "atom 86", "is": "the most changed O within 4 Å", "neighbours_(and_how_many_O_each_metal_has)": "Zn at 1.92 Å (4 O), In at 2.13 Å (5 O), Ga at 2.16 Å (4 O), In at 2.21 Å (6 O)", "from_the_defect_Å": 2.45, "in_the_perfect_film": "Zn at 1.99 Å (4 O), In at 2.07 Å (5 O), In at 2.13 Å (6 O), Ga at 2.25 Å (5 O)", "moved_from_there_Å": 0.22, "initial-state_shift_in_r²SCAN_eV": 0.49, "of_which_the_change_from_the_perfect_film_eV": 0.52, "absorption_in_the_perfect_film": {"cross-section_in_Mb_at_every_0.5_eV_from_528_eV": {"r²SCAN, whole hole": "0.00 0.00 0.00 0.00 0.01 0.03 0.09 0.17 0.33 0.61 0.93 1.08 1.01 0.84 0.65 0.52 0.51 0.56 0.56 0.59 0.69 0.75 0.74 0.78 0.82 0.70 0.53 0.44 0.42 0.42 0.42 0.40 0.35 0.33 0.31 0.30 0.29 0.29 0.34 0.39 0.42", "r²SCAN, half a hole": "0.00 0.00 0.00 0.00 0.02 0.06 0.11 0.20 0.35 0.59 0.93 1.20 1.16 0.91 0.66 0.59 0.63 0.62 0.63 0.71 0.78 0.81 0.86 1.00 1.03 0.84 0.66 0.59 0.55 0.55 0.55 0.49 0.44 0.39 0.37 0.33 0.32 0.36 0.41 0.44 0.44", "LAK, whole hole": "0.00 0.00 0.00 0.00 0.01 0.04 0.10 0.18 0.36 0.65 0.96 1.07 0.97 0.79 0.61 0.49 0.49 0.53 0.54 0.58 0.66 0.71 0.68 0.71 0.77 0.68 0.52 0.44 0.42 0.40 0.40 0.39 0.35 0.33 0.32 0.31 0.30 0.30 0.35 0.39 0.41"}, "peaks_in_eV_(and_Mb)": {"r²SCAN, whole hole": "533.5 (1.08), 539.9 (0.82)", "r²SCAN, half a hole": "533.7 (1.23), 539.8 (1.05)", "LAK, whole hole": "533.5 (1.07), 540.0 (0.77)"}, "edge_eV": {"r²SCAN, whole hole": 531.79, "r²SCAN, half a hole": 531.7, "LAK, whole hole": 531.74}, "mean_energy_eV": {"r²SCAN, whole hole": 538.51, "r²SCAN, half a hole": 538.68, "LAK, whole hole": 538.5}}, "absorption_with_the_defect": {"cross-section_in_Mb_at_every_0.5_eV_from_528_eV": {"r²SCAN, whole hole": "0.00 0.00 0.00 0.00 0.00 0.02 0.09 0.17 0.27 0.60 1.14 1.40 1.13 0.74 0.53 0.49 0.49 0.51 0.58 0.64 0.67 0.73 0.73 0.70 0.70 0.66 0.57 0.48 0.42 0.37 0.33 0.34 0.34 0.33 0.33 0.31 0.29 0.28 0.29 0.33 0.38", "r²SCAN, half a hole": "0.00 0.00 0.00 0.00 0.01 0.05 0.11 0.19 0.34 0.61 1.09 1.53 1.35 0.85 0.64 0.60 0.58 0.61 0.67 0.72 0.80 0.86 0.85 0.87 0.87 0.82 0.73 0.64 0.54 0.45 0.44 0.43 0.41 0.41 0.37 0.34 0.32 0.32 0.34 0.38 0.42", "LAK, whole hole": "0.00 0.00 0.00 0.00 0.00 0.03 0.11 0.18 0.31 0.68 1.20 1.34 1.05 0.69 0.50 0.47 0.47 0.49 0.55 0.59 0.63 0.68 0.68 0.65 0.67 0.65 0.56 0.48 0.42 0.36 0.32 0.33 0.34 0.33 0.33 0.31 0.30 0.29 0.30 0.34 0.38"}, "peaks_in_eV_(and_Mb)": {"r²SCAN, whole hole": "533.4 (1.40), 538.7 (0.74)", "r²SCAN, half a hole": "533.6 (1.55), 539.7 (0.88)", "LAK, whole hole": "533.3 (1.36), 538.7 (0.69)"}, "edge_eV": {"r²SCAN, whole hole": 531.94, "r²SCAN, half a hole": 531.75, "LAK, whole hole": 531.85}, "mean_energy_eV": {"r²SCAN, whole hole": 538.3, "r²SCAN, half a hole": 538.42, "LAK, whole hole": 538.28}}, "change_from_the_perfect_film_eV": {"edge": {"r²SCAN, whole hole": 0.15, "r²SCAN, half a hole": 0.05, "LAK, whole hole": 0.12}, "mean energy": {"r²SCAN, whole hole": -0.2, "r²SCAN, half a hole": -0.27, "LAK, whole hole": -0.22}}, "run_times": ["r²SCAN ground state, with core levels and field gradients, in VASP, 2 runs (161 to 162 atoms): 491 to 879 s each on 16 vCPUs (AMD EPYC, Intel Xeon).", "r²SCAN single point with a core hole, and its absorption at that density, in VASP, 2 runs (161 to 162 atoms): 1,630 to 2,052 s each on 16 vCPUs (AMD EPYC, Intel Xeon).", "r²SCAN single point with half a core hole, and its absorption at that density, in VASP, 2 runs (161 to 162 atoms): 2,156 to 2,524 s each on 16 vCPUs (AMD EPYC, Intel Xeon).", "LAK single point with a core hole, and its absorption at that density, in VASP, 2 runs (161 to 162 atoms): 1,593 to 1,682 s each on 16 vCPUs (AMD EPYC).", "LAK ground state, with core levels and field gradients, in VASP, 2 runs (161 to 162 atoms): 1,016 to 1,077 s each on 16 vCPUs (AMD EPYC)."]}